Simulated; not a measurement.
{"formula": "Sr3Te2Se", "space_group": "Immm", "property": "relaxed structure and formation energy", "method": {"name": "r²SCAN+rVV10", "program": "dft", "known_error": "On compounds with a large volume per atom in our tests, it missed measured formation enthalpies by 0.06 eV per atom and volumes by 1.7% on average. Its competing phases and elements may have used one too. Put on one zero, their energies agreed within 0.13 meV per atom in nine of ten, but about one magnetic run in fifty ended in another state."}, "notes": ["A learned potential took the relaxation's first steps, and DFT finished it. No distortion of lower symmetry was looked for, except any that an order of spins or orbitals brings, so the crystal may be unstable against one.", "The values with spin–orbit coupling rest on a further run, with no atom moved. All the others leave it out.", "The hull is built from a list of measured and predicted phases of these elements, in the same method. Most of those were relaxed by a learned potential and then loosely by DFT, which in a few left the potential's cell as it was.", "A label such as Sr1 counts that element's sites, in the structure's order.", "The formation energy is relative to fcc Sr (ferromagnetic in r²SCAN+rVV10, unlike the real metal; the moments lower that metal by about 8 meV per Sr atom), trigonal Te and trigonal Se.", "The gap in r²SCAN+rVV10 is typically 20 to 30% too narrow, by our tests.", "With spin–orbit coupling a gap in r²SCAN+rVV10 is usually too narrow, so it needn't be nearer the real one than the gap without."], "caution": "Some of these results are doubtful; see the notes after them.", "structure": {"cell": {"a": 4.601, "b": 6.546, "c": 13.867}, "sites": [["Sr", "2a", 0, 0, 0], ["Sr", "4i", 0, 0, 0.3438], ["Te", "4j", 0.5, 0, 0.1691], ["Se", "2d", 0.5, 0, 0.5]], "relaxed_in": "r²SCAN+rVV10", "before_relaxation": {"source": "a calculated one from the Alexandria database", "space_group": "Immm", "cell": {"a": 4.637, "b": 6.6, "c": 13.986}, "sites": [["Sr", "2a", 0, 0, 0], ["Sr", "4i", 0, 0, 0.3438], ["Te", "4j", 0.5, 0, 0.1691], ["Se", "2d", 0.5, 0, 0.5]]}}, "values": {"formation_energy_eV_per_atom": -2.136, "energy_above_hull_meV_per_atom": 20, "cohesive_energy_eV_per_atom": 4.39, "band_gap_eV": 2.11, "gap_is_direct": false, "least_direct_gap_eV": 2.66, "density_g_per_cm3": 4.75, "volume_Å3_per_atom": 34.8, "magnetic_order": "none", "formation_energy_with_spin_orbit_eV_per_atom": -2.13, "band_gap_with_spin_orbit_eV": 1.9, "least_direct_gap_with_spin_orbit_eV": 2.47, "dimensions_of_bonding": 3, "is_polar": false, "nearest_neighbours_Å": {"Sr–Se": 3.16, "Sr–Te": 3.28}, "neighbours": {"Sr1": "2 Se at 3.27 Å and 4 Te at 3.29 Å [SrSe₂Te₄ octahedron]", "Sr2": "2 Se at 3.16 Å and 4 Te (2 at 3.28 and 2 at 3.34 Å) [SrSe₂Te₄ octahedron, angles 87 to 93°]", "Te": "6 Sr (2 at 3.28, 2 at 3.29 and 2 at 3.34 Å)", "Se": "6 Sr (4 at 3.16 and 2 at 3.27 Å)"}, "lowest_mixture_of_other_formulas": [{"formula": "SrTe", "space_group": "Fm-3m", "share_of_atoms": 0.667, "formation_energy_eV_per_atom": -2.04, "structure_is_from": "the Materials Project"}, {"formula": "SrSe", "space_group": "Fm-3m", "share_of_atoms": 0.333, "formation_energy_eV_per_atom": -2.388, "structure_is_from": "the Materials Project"}], "energy_above_that_mixture_meV_per_atom": 20}, "notes_on_the_results": {"notes": ["Through its 4 Te and 2 Se, each Sr shares edges with 12 Sr, and corners with 6 Sr (Sr–Se/Te–Sr 174 to 180°).", "Another structure of this formula, one from OQMD in space group P-3m1, lies 5 meV per atom below the crystal, which counts as a tie, and has nearly the same volume.", "No moments survive from a start with parallel spins.", "The band gap is indirect, from Γ to the zone-boundary point k = (0.5, 0, 0.5). The least direct gap lies at the zone-boundary point k = (0, 0, 1). Here k is in the reciprocal axes of the conventional cell."]}, "run_times": {"relaxation_and_ground_state": ["The learned potential PET-MAD, first guess at the structure, which DFT may not use (6 atoms): 10 s on 4 vCPUs (AMD EPYC).", "r²SCAN+rVV10 single point, 3 runs (6 atoms): from 7 s (24 k-points) to 11 s (200 k-points) on 4 vCPUs (AMD EPYC), summing to 27 s.", "r²SCAN+rVV10 relaxation (6 atoms, 48 k-points, 5 steps): 14 s on 4 vCPUs (AMD EPYC).", "r²SCAN+rVV10 single point with band energies, 2 runs (6 atoms, 48 k-points): 9 s (bands at 32 k-points) and 17 s (bands at 78 k-points) on 4 vCPUs (AMD EPYC).", "r²SCAN+rVV10+SOC single point with band energies (6 atoms, 24 k-points, bands at 10 k-points): 13 s on 4 vCPUs (AMD EPYC).", "r²SCAN+rVV10+SOC single point with band energies (6 atoms, 24 k-points, with a search for the band edges over many further k-points): 10 s on 16 vCPUs (AMD EPYC).", "Together these used 8.7 vCPU-minutes."]}}